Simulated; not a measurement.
{"formula": "InGa4Sb5", "space_group": "R3m", "property": "band gap", "method": {"name": "HSE06, without phonons or spin–orbit coupling, but for the values that name the coupling", "program": "dft"}, "notes": ["The change that spin–orbit coupling makes to the gap is from HSE06 made self-consistent with it.", "The gap with the coupling is the one to compare with measurement.", "In our tests on 16 gaps under 4 eV, HSE06 with the coupling was 0.2 eV narrower than measured on average, and it can be 1 eV narrower in an ionic crystal."], "caution": "Some of these results are doubtful; see the notes after them.", "structure": {"cell": {"a": 4.373, "c": 53.734}, "sites": [["In", "3a", 0, 0, 0], ["Ga", "3a", 0, 0, 0.1988], ["Ga", "3a", 0, 0, 0.4017], ["Ga", "3a", 0, 0, 0.5973], ["Ga", "3a", 0, 0, 0.8002], ["Sb", "3a", 0, 0, 0.0523], ["Sb", "3a", 0, 0, 0.248], ["Sb", "3a", 0, 0, 0.4509], ["Sb", "3a", 0, 0, 0.6463], ["Sb", "3a", 0, 0, 0.8495]], "relaxed_in": "r²SCAN+rVV10", "starting_structure": "a calculated one from the Materials Project"}, "values": {"band_gap_eV": 0.45, "gap_type": "direct", "valence_top_at": "Γ", "conduction_bottom_at": "Γ", "least_direct_gap_eV": 0.45, "band_gap_with_spin_orbit_eV": 0.19, "least_direct_gap_with_spin_orbit_eV": 0.19}, "ground_state": {"method": "r²SCAN+rVV10", "program": "dft", "energy_above_hull_meV_per_atom": 15, "band_gap_eV": 0.13, "band_gap_with_spin_orbit_eV": 0.0, "magnetic_order": "none"}, "notes_on_the_results": {"notes": ["In so narrow a gap the coupling may have inverted the bands, which this calculation doesn't check."], "on_the_method": {"known_error": "In our tests on 27 semiconductors to which it gave under 1 eV, HSE06 missed the measured gap by 0.2 eV on average."}}, "run_times": {"this_property": ["HSE06 single point with band energies, 4 runs (10 atoms, bands at 3 k-points): from 38 s (49 k-points) to 97 s (64 k-points) on 16 vCPUs (AMD EPYC), summing to 3.7 min.", "HSE06+SOC single point with band energies, 4 runs (10 atoms, 49 k-points): from 3.2 min (bands at 1 k-point) to 3.9 min (bands at 3 k-points) on 32 vCPUs (AMD EPYC), summing to 15 min.", "Together these used 8.8 vCPU-hours."]}}